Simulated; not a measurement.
{"formula": "Mg2Cd3TeS4", "space_group": "I-4m2", "property": "point defect", "of": {"defect": "S vacancy", "site": ["S", "4f", 0, 0.5, 0.6375]}, "method": {"name": "HSE06 supercell at one k-point, with the atoms held where r²SCAN+rVV10 left them after a search in PBEsol, and corrected for its size", "program": "VASP 6.6.1, with our DFT code for the band gap and the permittivities, and pydefect 0.10.1 for the correction", "known_error": "Seven anion vacancies' levels were 0.5 eV from measured ones on average."}, "notes": ["Charges from +2 to −2 were calculated, in a supercell of 90 atoms whose images lie 12.6 Å apart. There, at one mean-value k-point, away from Γ, VASP relaxed 14 defect structures with PBEsol, and then, with r²SCAN+rVV10, the best at each charge that the defect held. A relaxation stops, often at its first step in the second functional, once it is predicted to gain under 4 meV more in the first or 8 meV in the second, and that gain is counted. One that runs out of steps may have up to 50 meV left. The size correction (after Kumagai and Oba) uses a static permittivity of 8.2 to 8.3 by axis. Of two sites it is on the one that is lowest at a charge of +2, by 0.32 eV in PBEsol. Its other charges were started only there, and on another site its levels may differ.", "The remaining notes are on the crystal's structure and ground state.", "The gap in r²SCAN+rVV10 is typically 20 to 30% too narrow, by our tests."], "caution": "Some of these results are doubtful; see the notes after them.", "values": {"host_band_gap_eV": 1.77, "stable_charges": [2, 0], "further_charges_may_be_stable": true, "transition_levels": [{"charges": "+2/0", "above_valence_band_eV": 0.69, "below_conduction_band_eV": 1.08}]}, "structure": {"cell": {"a": 4.211, "c": 28.906}, "sites": [["Mg", "4e", 0, 0, 0.4066], ["Cd", "2a", 0, 0, 0], ["Cd", "4e", 0, 0, 0.1875], ["Te", "2c", 0, 0.5, 0.25], ["S", "4f", 0, 0.5, 0.0495], ["S", "4f", 0, 0.5, 0.6375]], "relaxed_in": "r²SCAN+rVV10", "starting_structure": "a calculated one, made by putting other elements into a structure from the Materials Project or the Crystallography Open Database and relaxing it with the learned potential PET-OMat"}, "ground_state": {"method": "r²SCAN+rVV10", "program": "our DFT code", "energy_above_hull_meV_per_atom": 51, "magnetic_order": "none"}, "notes_on_the_results": {"notes": ["VASP then ran HSE06 on five of the defect's structures and on the perfect cell, with the atoms held. Those are the states that were stable in r²SCAN or might become so, and the hybrid hasn't tested any other charge. The valence-band top is the perfect cell's highest level, moved by r²SCAN's step from its k-point to the true top, and the gap of 1.8 eV is HSE06's by our DFT code. These values leave out spin–orbit coupling, which narrows the ground state's gap by 0.09 eV.", "As the Fermi level rises through the gap, the defect's charge goes from +2 to 0. (+2/0) lies 0.69 eV above the valence-band top and 1.08 eV below the conduction-band bottom. It takes more than one electron at once (negative U), and there the charge +1 lies 0.81 eV higher. No negative state was found to be stable in the gap (though the crossing (0/−1) lies only 0.27 eV inside the conduction band).", "Counting from the valence-band top, the study from r²SCAN+rVV10's energies, in the same gap, has (+2/0) at 0.48 eV.", "At a charge of +2, its 2 nearest Mg (at first 2.46 Å away) move about 0.65 Å outwards, and its 2 nearest Cd (at first 2.55 Å away) move about 0.9 Å outwards. At a charge of 0, its 2 nearest Mg (at first 2.46 Å away) move about 0.05 Å outwards, and its 2 nearest Cd (at first 2.55 Å away) move about 0.7 Å inwards.", "The study in r²SCAN has these doubts, which the hybrid hasn't tested. With the Fermi level at the conduction-band bottom, Te on S's site and a distant vacancy of Te together cost 1.3 eV less, so there this vacancy may turn into such a pair."]}, "run_times": {"this_property": ["Our DFT code, r²SCAN single point, 2 runs (10 atoms): 8 s (49 k-points) and 33 s (243 k-points) on 4 vCPUs (Intel Xeon).", "Our DFT code, r²SCAN single point with band energies, 2 runs (10 atoms, 49 k-points): 5 s (bands at 8 k-points) and 15 s (bands at 34 k-points) on 4 vCPUs (AMD EPYC).", "Our DFT code, HSE06 single point with band energies (10 atoms, 81 k-points, bands at 1 k-point): 97 s on 16 vCPUs (AMD EPYC).", "Our DFT code, r²SCAN single point with band energies (10 atoms, 81 k-points, bands at 4 k-points): 11 s on 4 vCPUs (AMD EPYC).", "Our DFT code, r²SCAN DFPT Γ-point phonons, permittivity and Born charges with their ground state (10 atoms, 81 k-points, 200-point k-mesh for the density and further k-points of its own for the field's response): 67 s on 16 vCPUs (AMD EPYC).", "pydefect, finite-size charge corrections, 19 runs: 2 to 3 s each on 4 vCPUs (AMD EPYC), summing to 49 s.", "Its runs, timed or not, include those on the perfect crystal, and the semilocal search for the defect's structures."]}}